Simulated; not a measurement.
{"material": "amorphous Si₆₉Al₂₅Sc₆ oxynitride with 37% N", "family": "silicate, aluminate and oxynitride glasses", "design": {"Al": 25, "Mg": 0, "Sr": 0, "La": 0, "Y": 0, "Sc": 6, "Ta": 0, "Ti": 0, "nitrogen": 37}, "nominal_atomic_percent": {"Si": 26.98, "Al": 9.78, "Sc": 2.35, "O": 38.36, "N": 22.53}, "method": "A learned potential (a NEP fitted to r²SCAN) cooled 16 melts of about 399 atoms from 4013 K at 7 K/ps in LAMMPS. Anions were kept from pairing in the melts, and any percentage of N in the name is of the anions. The densities and neighbours are the potential's, at 300 K, over the 16 that stayed amorphous. The mean coordination counts the anions around a cation, which lie within 2.4 Å of Al, 2.75 Å of Sc and 2.1 Å of Si, or 0.1 Å more for nitrogen. The neighbours are counted in the same way. The rest are means over small cells, which the potential quenched faster. r²SCAN in the DFT code relaxed the atoms without spin, in a cell whose volume the potential had set, and HSE06 was run on the result. A gap lies between a cell's highest filled and lowest empty levels at Γ, so tail and defect states count. The formation energy is from the elements' crystals and O₂ and N₂ molecules, with no correction. The quench is many orders of magnitude faster than any real melt's, and the glass has no hydrogen or pores, so a deposited film may be denser or lighter. This composition may crystallise, unmix or lose nitrogen when it is really melted.", "check_against_measurements": {"summary": "This method's density was compared with 56 measurements on bulk silicate, aluminate and oxynitride glasses, of which 23 were new after the potential's last refit. It was 4% low on average and 11% low at worst, in the only glass with Ta, and a change between two glasses was off by 3.7% (root mean square). Only one glass had Ti, and every one with nitrogen also had Mg, Sr, Sc, Y or La. The number density is the same quantity over the known mean mass, so it has the same errors. No deposited film was compared, and nor was any gap, formation energy or coordination number.", "properties": {"density": {"bar": "met", "least_change_taken_as_resolved": "8%"}, "number density": {"bar": "met", "least_change_taken_as_resolved": "8%"}}}, "density_g_per_cm3": {"mean": 2.775, "standard_error": 0.009}, "atoms_per_nm3": {"mean": 81.268, "standard_error": 0.28}, "mean_coordination": {"mean": 4.148, "standard_error": 0.004}, "formation_energy_ev_per_atom": {"mean": -2.228, "standard_error": 0.015}, "r2scan_gap_ev": {"mean": 3.033, "standard_error": 0.223}, "hse06_gap_ev": {"mean": 4.19, "standard_error": 0.21}, "each_glass_density_g_per_cm3": [2.778, 2.777, 2.736, 2.786, 2.759, 2.769, 2.756, 2.738, 2.859, 2.84, 2.714, 2.777, 2.763, 2.748, 2.779, 2.818], "neighbours": {"Al": {"O": {"number": 2.669, "distance_angstrom": 1.825}, "N": {"number": 1.544, "distance_angstrom": 1.901}}, "Sc": {"O": {"number": 3.698, "distance_angstrom": 2.203}, "N": {"number": 1.899, "distance_angstrom": 2.265}}, "Si": {"O": {"number": 2.085, "distance_angstrom": 1.647}, "N": {"number": 1.915, "distance_angstrom": 1.732}}}, "small_cells": {"asked": 6, "relaxed": 6, "with_hse06": 6, "whose_relaxation_ended_early": 0, "with_crystalline_order": 0}, "run_times": ["a learned potential's quench at 7 K/ps in LAMMPS, 4 melts to a run, 4 runs (396 to 399 atoms): 4,995 to 5,116 s each on 4 vCPUs (AMD EPYC).", "a learned potential's quench of 6 small cells in LAMMPS (79 atoms): 211 s on 4 vCPUs (AMD EPYC).", "r²SCAN relaxation, 6 runs (77 to 82 atoms): 16 to 72 s each on 16 vCPUs (AMD EPYC, Intel Xeon).", "r²SCAN single point, 6 runs (77 to 82 atoms): 6 to 13 s each on 16 vCPUs (AMD EPYC, Intel Xeon).", "HSE06 single point, 6 runs (77 to 82 atoms): 11 to 17 s each on 16 vCPUs (AMD EPYC, Intel Xeon)."]}